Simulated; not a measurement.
{"title": "SiH₂Cl₂(g) → SiH₂Cl* + Cl*, at two neighbouring top atoms (bare C and bare C) on otherwise H-covered 4H-SiC(000-1)", "sort": "dissociative adsorption", "process": "epitaxy on 4H-SiC from the vapour, or its doping, pretreatment or contamination", "equation": "SiH₂Cl₂(g) → SiH₂Cl* + Cl*", "surface": "H-covered 4H-SiC(000-1): the face that ends in C. Each dangling bond bears H, except at the reacting site. The site is two neighbouring top atoms (C and C), which are bare. What it costs to uncover a site isn't counted. In the equation, * marks a group on the surface.", "molecules": ["dichlorosilane"], "series": [{"series": "dissociative adsorption, as the reaction changes (crystal: 4H-SiC; face: (000-1); cover of the other sites: H; at two neighbouring top atoms (bare C and bare C))", "what_changes": "the reaction", "here": "SiH₂Cl₂(g) → SiH₂Cl* + Cl*"}, {"series": "dissociative adsorption, as the face changes (reaction: SiH₂Cl₂(g) → SiH₂Cl* + Cl*; crystal: 4H-SiC; cover of the other sites: H)", "what_changes": "the face", "here": "(000-1), at two neighbouring top atoms (bare C and bare C)"}], "method": {"slab": "The slab has 8 atomic layers, and was built at the bulk's r²SCAN+rVV10 lattice constants. Its lowest two layers are held, as is the underside's ending of H. The top's reconstruction and cover were chosen, and weren't tested against others. For this record DFT relaxed all but the 36 held atoms of the slab's 118 (Si₄₈C₄₈H₂₂), in a periodic cell of 10.65 by 10.65 Å at 120° (0.98 nm²) that is 27.5 Å high.", "dft": "Plane-wave PAW DFT in our DFT code, with a cutoff of 510 eV (around which the plane waves fade out), a 2×2 mesh of k-points shifted from Γ by 0.5 and 0.5 of a step, Gaussian smearing of 0.02 eV and a dipole correction. Each gas is one molecule in a box, at the same cutoff. Structures were converged on r²SCAN+rVV10's own forces, to 0.03 eV/Å unless a doubt says otherwise, by our optimiser, in which a learned potential only chooses the next point. Each energy is then a single point with a search for lower electronic states, magnetic ones included. The values in HSE06-D3(BJ), rev-vdW-DF2 and RPBE are such single points on r²SCAN+rVV10's structures, and not those methods' own minima or saddles. RPBE has no dispersion term, so can put a state that dispersion binds, as it does a large adsorbed molecule, far too high. The values on a finer k-mesh are single points on the same structures. VASP 6.6.1 repeated r²SCAN+rVV10's single points, with its own PAW datasets and a cutoff of 600 eV.", "search": "Paths were searched with the potential PET-MAD (PET-MAD-S 1.6, learned from r²SCAN without spin), with D3(BJ) added. From 2 choices of reacting atoms it relaxed 80 poses with the bonds half made, tried to climb from 5 of them to saddles, and drove the bonds from 10 other starts, and found 10 paths, repeats included. One of the lowest paths was then tried in DFT. Each saddle has a negative curvature in DFT, and was followed down on both sides. A lower path, or another reaction altogether, may exist. Any barrier between the gas and the path's start wasn't searched for in DFT.", "zero_point_terms": "They are harmonic, from the vibrations of 12 atoms at and around the reacting bonds, with all the others held. Each is for r²SCAN+rVV10's own states, and needn't suit a method whose value is between others.", "warnings": "The optimiser's points go through the program's interface for dynamics, which can warn of a trajectory's energy whenever the search jumps to an unrelated structure. A real change of electronic state at a given structure shows against its single point, and is then listed as a doubt."}, "known_errors": ["This sort of step missed our check against measurements. Against 3 measured activation energies of hydrides' and HCl's sticking on Si(001) and Ge(001), with zero-point terms added and the lowest of our mechanisms for each, r²SCAN+rVV10 was off by 0.33 eV on average (98% of their mean size), and too low in each. On the same structures the error was 0.26 eV (77%) in HSE06-D3(BJ), 0.21 eV (62%) in rev-vdW-DF2, 0.19 eV (57%) in RPBE. An apparent activation energy of sticking is only a rough measure of the saddle's energy from the gas.", "In 94 random steps of this kind, a second search with two to four times the tries found a path more than 0.1 eV lower, or one with no barrier, in 6, where barriers averaged 1.0 eV. Six slower ones hadn't ended, and neither search can find a mechanism that wasn't among its routes.", "On our structures, mostly of non-metals, VASP's single points repeated 133 of r²SCAN+rVV10's barriers to 0.008 eV on average (1% of their mean size), and 159 reaction energies to 0.012 eV (1%). A finer k-mesh moved such values by under 0.01 eV on average (under 1%), and by 0.17 eV at most.", "Energies are electronic ones, extrapolated to no smearing, with no zero-point, thermal or entropy terms and no spin–orbit coupling. They hold for this slab and coverage, and the slab's size wasn't varied for this case."], "doubts": ["Some of these results are doubtful; see the notes after them."], "reacting_bonds": {"site_and_mechanism": "SiH₂Cl goes to a surface C atom and Cl to the other", "bonds_to_form": ["Si119–C1", "Cl120–C6"], "bonds_to_break": ["Si119–Cl120"]}, "outcome": "One saddle was found on the path.", "values": [{"quantity": "barrier", "definition": "The energy of the saddle less that of the path's start.", "eV": {"r²SCAN+rVV10": 0.42, "HSE06-D3(BJ)": 0.48, "rev-vdW-DF2": 0.11, "RPBE": 0.49, "r²SCAN+rVV10 on a finer k-mesh": 0.42, "r²SCAN+rVV10 in VASP": 0.43}, "agreement": "The slab's 3 methods with dispersion span 0.37 eV, or 88% of r²SCAN+rVV10's value.", "zero_point_term_to_add_eV": {"r²SCAN+rVV10": -0.03}}, {"quantity": "saddle's energy from the gas", "definition": "The energy of the saddle less that of the reactants apart. It's negative where the saddle lies below the gas's level.", "eV": {"r²SCAN+rVV10": 0.05, "HSE06-D3(BJ)": -0.05, "rev-vdW-DF2": -0.25, "RPBE": 0.68, "r²SCAN+rVV10 on a finer k-mesh": 0.05, "r²SCAN+rVV10 in VASP": 0.04}, "agreement": "The slab's 3 methods with dispersion disagree on the sign, and span 0.30 eV. RPBE, without dispersion, has the same sign as r²SCAN+rVV10.", "zero_point_term_to_add_eV": {"r²SCAN+rVV10": -0.02}}, {"quantity": "reverse barrier", "definition": "The energy of the saddle less that of the path's end.", "eV": {"r²SCAN+rVV10": 2.83, "HSE06-D3(BJ)": 3.22, "rev-vdW-DF2": 2.72, "RPBE": 2.44, "r²SCAN+rVV10 on a finer k-mesh": 2.83, "r²SCAN+rVV10 in VASP": 2.84}, "agreement": "The slab's 3 methods with dispersion span 0.50 eV, or 18% of r²SCAN+rVV10's value.", "zero_point_term_to_add_eV": {"r²SCAN+rVV10": -0.08}}, {"quantity": "largest rise", "definition": "Each method's own largest rise from one state to a later one, between the reactants and the products, among the states that it calculated. In r²SCAN+rVV10 it's from the path's start to the saddle.", "eV": {"r²SCAN+rVV10": 0.42, "HSE06-D3(BJ)": 0.48, "rev-vdW-DF2": 0.11, "RPBE": 0.68, "r²SCAN+rVV10 on a finer k-mesh": 0.42, "r²SCAN+rVV10 in VASP": 0.43}, "agreement": "The slab's 3 methods with dispersion span 0.37 eV, or 88% of r²SCAN+rVV10's value.", "zero_point_term_to_add_eV": {"r²SCAN+rVV10": -0.03}}, {"quantity": "adsorption energy", "definition": "The energy of the path's start less that of the reactants apart. It's negative where the gas binds, before it reacts. Only places near the reacting sites were searched.", "eV": {"r²SCAN+rVV10": -0.37, "HSE06-D3(BJ)": -0.53, "rev-vdW-DF2": -0.36, "RPBE": 0.2, "r²SCAN+rVV10 on a finer k-mesh": -0.37, "r²SCAN+rVV10 in VASP": -0.38}, "agreement": "The slab's 3 methods with dispersion agree on the sign, and span 0.17 eV, or 46% of r²SCAN+rVV10's value. RPBE, without dispersion, has the opposite sign to r²SCAN+rVV10.", "zero_point_term_to_add_eV": {"r²SCAN+rVV10": 0.01}}, {"quantity": "reaction energy", "definition": "The energy of the path's end less that of the reactants apart. It's negative where the step releases energy. The product is the minimum in which this path ends, and may not be the lowest.", "eV": {"r²SCAN+rVV10": -2.78, "HSE06-D3(BJ)": -3.26, "rev-vdW-DF2": -2.97, "RPBE": -1.76, "r²SCAN+rVV10 on a finer k-mesh": -2.78, "r²SCAN+rVV10 in VASP": -2.79}, "agreement": "The slab's 3 methods with dispersion agree on the sign, and span 0.48 eV, or 17% of r²SCAN+rVV10's value. RPBE, without dispersion, has the same sign as r²SCAN+rVV10.", "zero_point_term_to_add_eV": {"r²SCAN+rVV10": 0.06}}], "rate_constants": {"about": "log₁₀ of rates in s⁻¹ over one saddle at one site, by harmonic transition-state theory. Each takes its method's energies, and r²SCAN+rVV10's quantum vibrations of the atoms that the zero-point terms cover, with those under 50 cm⁻¹ raised to that. The spread is that of the methods with dispersion. It isn't the whole error, since tunnelling, other paths, anharmonic motion and the other atoms' entropy are left out. None is given where a barrier is too low for the theory, or from a molecule that the method binds by under 3kT. They haven't been checked against measurements, and aren't rates of growth or etching.", "tables": [{"of": "From the gas over the saddle. It's for a free site and an ideal gas at 1 Torr, and holds while adsorbed molecules mostly desorb again. None is given where they would mostly fill the site.", "rates": [{"celsius": 1100, "log10_per_second": {"r²SCAN+rVV10": 1.6, "HSE06-D3(BJ)": 2.0, "rev-vdW-DF2": 2.7, "RPBE": -0.7}, "spread_in_decades": 1.1}, {"celsius": 1350, "log10_per_second": {"r²SCAN+rVV10": 1.8, "HSE06-D3(BJ)": 2.1, "rev-vdW-DF2": 2.7, "RPBE": -0.2}, "spread_in_decades": 0.9}, {"celsius": 1600, "log10_per_second": {"r²SCAN+rVV10": 1.9, "HSE06-D3(BJ)": 2.2, "rev-vdW-DF2": 2.8, "RPBE": 0.3}, "spread_in_decades": 0.9}]}, {"of": "From the path's start over the saddle. The molecule can desorb instead, so this doesn't rank gases by how readily they react.", "rates": [{"celsius": 1100, "log10_per_second": {"r²SCAN+rVV10": 10.6, "HSE06-D3(BJ)": 10.4, "rev-vdW-DF2": null, "RPBE": null}}, {"celsius": 1350, "log10_per_second": {"r²SCAN+rVV10": null, "HSE06-D3(BJ)": 10.6, "rev-vdW-DF2": null, "RPBE": null}}, {"celsius": 1600, "log10_per_second": {"r²SCAN+rVV10": null, "HSE06-D3(BJ)": 10.8, "rev-vdW-DF2": null, "RPBE": null}}]}, {"of": "Backwards from the path's end over the saddle.", "rates": [{"celsius": 1100, "log10_per_second": {"r²SCAN+rVV10": 4.1, "HSE06-D3(BJ)": 2.7, "rev-vdW-DF2": 4.5, "RPBE": 5.5}, "spread_in_decades": 1.8}, {"celsius": 1350, "log10_per_second": {"r²SCAN+rVV10": 5.7, "HSE06-D3(BJ)": 4.5, "rev-vdW-DF2": 6.0, "RPBE": 6.9}, "spread_in_decades": 1.5}, {"celsius": 1600, "log10_per_second": {"r²SCAN+rVV10": 6.9, "HSE06-D3(BJ)": 5.8, "rev-vdW-DF2": 7.2, "RPBE": 7.9}, "spread_in_decades": 1.4}]}]}, "notes": ["In the potential, 10 of the 10 paths that were found reached the product with no saddle.", "rev-vdW-DF2's values are less sure, since the program warned of the path's start (changed order).", "RPBE's values are less sure, since the program warned of the path's start (changed order)."], "states": {"about": "All of these are r²SCAN+rVV10's, unless a key names another method. An atom's number is its place in the cell, and a bonded neighbour is any atom within about 1.3 times the sum of the covalent radii, which at a saddle can be a mere contact. Energies count from the surface before the step, with any arriving gas far away. An imaginary wavenumber is from DFT's curvature along a direction that the optimiser's model gave, so its size is a lower limit. Stiff vibrations are the harmonic ones above 1300 cm⁻¹, of the atoms around the reacting bonds alone. Atoms' moments are Hirshfeld's. A slab's gap and edges are those of the whole thin slab at its k-points, surface states and underside included, so they aren't the material's own. Those points omit Γ, so they can overstate even the slab's gap, and serve only to compare states. Where a molecule has no bound empty level, its LUMO is a state of its box. The dipole is the whole cell's, and is positive where its positive end is on top.", "in_order": [{"state": "the surface before the step", "is": "a minimum", "bonded_neighbours_Å": {"C1": "Si16 1.84, Si23 1.84, Si13 1.84", "C6": "Si16 1.84, Si20 1.84, Si17 1.84"}, "bader_charges_e": {"C1": -2.32, "C6": -2.32}, "moments_muB": {"cell": 2.0, "C1": 0.59, "C6": 0.59, "Si16": 0.11}, "gap_eV": {"r²SCAN+rVV10": 1.25, "HSE06-D3(BJ)": 1.88}, "band_edges_from_the_vacuum_eV": {"r²SCAN+rVV10": {"highest_filled": -4.38, "lowest_empty": -3.13}, "HSE06-D3(BJ)": {"highest_filled": -4.73, "lowest_empty": -2.85}}, "dipole_e_Å": 1.0}, {"state": "the arriving gas", "is": "a molecule of SiH₂Cl₂", "lengths_Å": {"Si119–Cl120": 2.04}, "stiff_vibrations_per_cm": [2268, 2280], "bonded_neighbours_Å": {"Si119": "H122 1.47, H123 1.47, Cl120 2.04, Cl121 2.04", "Cl120": "Si119 2.04"}, "bader_charges_e": {"Si119": 2.91, "Cl120": -0.78}, "homo_lumo_gap_eV": {"r²SCAN+rVV10": 7.38, "HSE06-D3(BJ)": 8.03}}, {"state": "the path's start", "is": "a minimum", "energy_eV": -0.37, "lengths_Å": {"Si119–C1": 3.32, "Cl120–C6": 3.33, "Si119–Cl120": 2.04}, "stiff_vibrations_per_cm": [2272, 2289], "bonded_neighbours_Å": {"C1": "Si16 1.84, Si13 1.84, Si23 1.84", "C6": "Si16 1.83, Si20 1.84, Si17 1.84", "Si119": "H123 1.47, H122 1.47, Cl120 2.04, Cl121 2.05", "Cl120": "Si119 2.04"}, "bader_charges_e": {"C1": -2.32, "C6": -2.31, "Si119": 2.9, "Cl120": -0.78, "sum over the atoms from the gas": -0.02}, "moments_muB": {"cell": 2.0, "C6": 0.59, "C1": 0.56}, "gap_eV": {"r²SCAN+rVV10": 1.13, "HSE06-D3(BJ)": 1.76}, "dipole_e_Å": 0.74}, {"state": "the saddle", "is": "a saddle", "energy_eV": 0.05, "lengths_Å": {"Si119–C1": 2.35, "Cl120–C6": 2.78, "Si119–Cl120": 2.1}, "angles_deg": {"Cl120–Si119–C1": 93, "Si119–Cl120–C6": 108}, "imaginary_wavenumber_per_cm": 273, "stiff_vibrations_per_cm": [2214, 2266], "bonded_neighbours_Å": {"C1": "Si16 1.84, Si13 1.86, Si23 1.86, Si119 2.35", "C6": "Si16 1.84, Si20 1.84, Si17 1.85", "Si119": "H123 1.47, H122 1.47, Cl120 2.10, Cl121 2.14, C1 2.35", "Cl120": "Si119 2.10"}, "bader_charges_e": {"C1": -2.56, "C6": -2.19, "Si119": 2.8, "Cl120": -0.72, "sum over the atoms from the gas": -0.04}, "moments_muB": {"cell": 0.0, "C6": 0.38, "C1": -0.21}, "gap_eV": {"r²SCAN+rVV10": 0.28, "HSE06-D3(BJ)": 0.69}, "dipole_e_Å": 0.16}, {"state": "the path's end", "is": "a minimum", "energy_eV": -2.78, "lengths_Å": {"Si119–C1": 1.87, "Cl120–C6": 1.83, "Si119–Cl120": 3.37}, "stiff_vibrations_per_cm": [2217, 2251], "bonded_neighbours_Å": {"C1": "Si119 1.87, Si16 1.89, Si13 1.90, Si23 1.91", "C6": "Cl120 1.83, Si20 1.89, Si16 1.89, Si17 1.89", "Si119": "H123 1.48, H122 1.48, C1 1.87, Cl121 2.08", "Cl120": "C6 1.83"}, "bader_charges_e": {"C1": -2.88, "C6": -1.93, "Si119": 2.86, "Cl120": -0.33, "sum over the atoms from the gas": 0.34}, "gap_eV": {"r²SCAN+rVV10": 3.18, "HSE06-D3(BJ)": 3.77}, "dipole_e_Å": 0.57}]}, "structures": {"about": "Positions in Å of the reacting groups and the atoms that hold them, with the vacuum along +z. The slab is periodic in its plane, so two bonded atoms may be printed a cell apart. The minima and saddles are r²SCAN+rVV10's.", "the path's start": "C1 3.55 0.00 15.50; C6 3.55 3.08 15.48; Si13 1.76 0.00 15.05; Si16 4.45 1.54 15.06; Si17 1.76 3.07 15.05; Si20 4.45 4.63 15.05; Si23 4.45 -1.55 15.05; Si119 3.55 0.06 18.82; Cl120 3.47 2.10 18.66; Cl121 3.60 -0.46 20.79; H122 2.33 -0.52 18.23; H123 4.80 -0.42 18.20", "the saddle": "C1 3.56 0.01 15.64; C6 3.56 3.07 15.40; Si13 1.79 0.00 15.07; Si16 4.46 1.51 15.07; Si17 1.75 3.07 15.04; Si20 4.46 4.64 15.04; Si23 4.44 -1.52 15.07; Si119 3.58 0.08 17.99; Cl120 3.49 2.17 18.03; Cl121 3.60 -0.25 20.11; H122 2.27 -0.57 17.81; H123 4.95 -0.43 17.80", "the path's end": "C1 3.55 -0.01 15.75; C6 3.54 3.09 15.61; Si13 1.77 0.00 15.08; Si16 4.45 1.52 15.07; Si17 1.75 3.08 15.03; Si20 4.45 4.64 15.03; Si23 4.44 -1.55 15.05; Si119 3.72 -0.18 17.60; Cl120 3.52 3.18 17.44; Cl121 2.00 0.19 18.71; H122 4.04 -1.57 17.98; H123 4.79 0.66 18.18"}, "notes_on_the_results": {"doubts": ["One of the potential's lowest adsorbed complexes reacted as DFT relaxed it, by this step or another, so there may be a way with no barrier, or a deeper well before the saddle.", "The total spin changes between the path's start and the saddle. The crossing between the spin states wasn't calculated, and may lie higher or slow the step.", "The program warned of the electronic state or energy of the saddle (changed order)."]}, "run_times": ["relaxations with the learned potential PET-MAD and D3(BJ) (118 atoms): 44 s on 8 vCPUs (AMD EPYC).", "r²SCAN+rVV10 relaxation in our DFT code, with the learned potential PET-MAD choosing the steps, 7 runs (118 to 123 atoms): 51 to 514 s each on 16 vCPUs (AMD EPYC).", "r²SCAN+rVV10 single point in our DFT code, with a search for lower electronic states, 11 runs (118 to 123 atoms): 94 to 267 s each on 16 vCPUs (AMD EPYC).", "search for the step's paths with the learned potential PET-MAD and D3(BJ) (123 atoms): 328 s on 16 vCPUs (Intel Xeon).", "r²SCAN+rVV10 relaxation of a molecule in our DFT code, with the learned potential PET-MAD choosing the steps (5 atoms): 17 s on 8 vCPUs (AMD EPYC).", "r²SCAN+rVV10 single point of a molecule in our DFT code, with a search for lower electronic states, 2 runs (5 atoms): 21 to 22 s each on 8 vCPUs (AMD EPYC).", "r²SCAN+rVV10 search for saddles and their ends in our DFT code, with the learned potential PET-MAD choosing the steps (123 atoms): 2,724 s on 16 vCPUs (AMD EPYC).", "rev-vdW-DF2 single point of a molecule in our DFT code, with a search for lower electronic states (5 atoms): 11 s on 8 vCPUs (AMD EPYC).", "RPBE single point of a molecule in our DFT code, with a search for lower electronic states (5 atoms): 7 s on 8 vCPUs (AMD EPYC).", "HSE06-D3(BJ) single point of a molecule in our DFT code, with a search for lower electronic states (5 atoms): 16 s on 8 vCPUs (AMD EPYC).", "rev-vdW-DF2 single point in our DFT code, with a search for lower electronic states (118 atoms): 95 s on 16 vCPUs (AMD EPYC).", "RPBE single point in our DFT code, with a search for lower electronic states (118 atoms): 70 s on 16 vCPUs (AMD EPYC).", "HSE06-D3(BJ) single point in our DFT code, with a search for lower electronic states (118 atoms): 18 s on one H100.", "rev-vdW-DF2 single points on 3 structures in our DFT code, with a search for lower electronic states (123 atoms): 727 s on 16 vCPUs (Intel Xeon).", "RPBE single points on 3 structures in our DFT code, with a search for lower electronic states (123 atoms): 1,644 s on 16 vCPUs (Intel Xeon).", "HSE06-D3(BJ) single points on 3 structures in our DFT code, with a search for lower electronic states (123 atoms): 1,084 s on 16 vCPUs (AMD EPYC).", "r²SCAN+rVV10 single points on 3 structures in our DFT code, with a search for lower electronic states (123 atoms): 779 s on 16 vCPUs (AMD EPYC).", "r²SCAN+rVV10 force constants by finite differences in our DFT code, 4 runs (118 to 123 atoms): 555 to 2,920 s each on 16 vCPUs (AMD EPYC, Intel Xeon).", "r²SCAN+rVV10 force constants by finite differences in our DFT code (5 atoms): 58 s on 8 vCPUs (AMD EPYC)."]}